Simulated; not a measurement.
{"formula": "La6PdSe5", "space_group": "C2/m", "property": "electric field gradients and quadrupole couplings", "method": {"name": "r²SCAN+rVV10", "program": "dft", "known_error": "In our tests on 74 crystals, 83 quadrupole couplings of various elements lay typically 10% from the measured ones, and within 25% four times in five, though small ones can be far off."}, "notes": ["The gradients are for atoms at rest. Vzz is the tensor's principal value of largest size. A coupling is the size of eQVzz/h, for the isotope's tabulated quadrupole moment Q (Stone, IAEA, INDC(NDS)-0833, 2021). A site's number counts its element's sites in the structure's order."], "caution": "Some of these results are doubtful; see the notes after them.", "values": {"sites": {"La1": {"Vzz_1e21_V_per_m2": -2.28, "asymmetry": 0.07, "Vzz_axis": "along its bonds to Pd and Se", "isotope": "139La", "quadrupole_coupling_size_MHz": 11.4, "highest_NQR_line_MHz": 2.44}, "La2": {"Vzz_1e21_V_per_m2": -1.89, "asymmetry": 0.05, "Vzz_axis": "along its bonds to Pd and Se", "isotope": "139La", "quadrupole_coupling_size_MHz": 9.4, "highest_NQR_line_MHz": 2.01}, "Pd": {"Vzz_1e21_V_per_m2": null}, "Se1": {"Vzz_1e21_V_per_m2": 2.79, "asymmetry": 0.61}, "Se2": {"Vzz_1e21_V_per_m2": 0.8, "asymmetry": 0.29}, "Se3": {"Vzz_1e21_V_per_m2": -1.62, "asymmetry": 0.41}}}, "structure": {"cell": {"a": 7.467, "b": 12.89, "c": 7.452, "beta": 109.54}, "sites": [["La", "4i", 0.2473, 0, 0.7499], ["La", "8j", 0.2464, 0.1651, 0.2464], ["Pd", "2a", 0, 0, 0], ["Se", "2d", 0, 0.5, 0.5], ["Se", "4g", 0, 0.3341, 0], ["Se", "4h", 0, 0.1703, 0.5]], "relaxed_in": "r²SCAN+rVV10", "starting_structure": "a calculated one from the Alexandria database"}, "ground_state": {"method": "r²SCAN+rVV10", "program": "dft", "energy_above_hull_meV_per_atom": 20, "magnetic_order": "none"}, "notes_on_the_results": {"notes": ["In 10²¹ V/m², Vzz comes out as −1.97 (asymmetry 0.60) at Pd. That isn't given as a value, since it's what is left of large parts that cancel, on which our codes have disagreed.", "At Se1, Se2 and Se3, a coarser mesh of k-points may change the gradient by up to a quarter, or by 0.04 × 10²¹ V/m² where it is small."]}, "run_times": {"this_property": ["r²SCAN+rVV10 single point with electric field gradients, 2 runs (12 atoms): 22 s (256 k-points) and 36 s (576 k-points) on 16 vCPUs (AMD EPYC)."]}}